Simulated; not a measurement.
{"film": "amorphous In–Ga oxide (In:Ga = 2:1)", "defect": "an added O₂ molecule", "series": "O₂ molecules in amorphous In–Ga oxide (In:Ga = 2:1), from site to site", "method": "Plane-wave PAW DFT in our DFT code, at the one k-point (¼, ¼, ¼) and at the film's own fixed lattice. r²SCAN found the structures, with the middle of a smooth cutoff at 330 eV in the searches and then at 540 eV. HSE06, DD-PBE0 and HISS are single points at those structures, at 510 eV. DD-PBE0 has 1/ε∞ = 0.259 of exact exchange, by the film's calculated ε∞, and HISS is a double range-separated hybrid. An even number of electrons was relaxed without spin, and then tested for a lower magnetic state in r²SCAN, but not in the hybrids. \"HSE06, relaxed\" is no single point, but has each structure converged again in HSE06. At each charge DFT relaxed starting structures about the site. Where a first round of those gave a form of the wanted sort, with an even number of electrons, a learned potential proposed more. The lowest form of that sort was taken, which needn't be the lowest in the cell. Where hops were searched, it then settled, step by step, into any lower minimum that it reaches with its charge kept, either over less than 0.2 eV or, if that minimum is no hop away, by a way no higher than its lowest hop. The film wasn't annealed about it. The two added O stay bonded: as a molecule at 0, a superoxide at −1 and a peroxide at −2. Unlike other even forms, the molecule was relaxed with spin, as a triplet, and has to keep at least 1.4 of its spin of 2 on its own atoms. Two separate added O may lie lower, and so may the charge −4, as two oxide ions. The first starts lay within about 3.5 Å of the chosen O, and were followed wherever they relaxed to. No dispersion correction was added, which would lower a molecule's energy in the film. Its turning and rattling are treated as harmonic vibrations, which is crude in a wide void. A formation energy has the Fermi level at the same method's conduction edge, counts O from ½O₂ at rest, and has Kumagai and Oba's correction for a charge's images. A level (q/q′) is the Fermi level at which those charges' lowest forms tie. Unless they say otherwise, levels are counted from the same method's conduction edge in the perfect cell, with its atoms at rest, so a positive one is in the band. The valence edge is that cell's highest filled level, and a level under it means that the holes would rather be in the band. Two charges' forms may lie at different places, and what is calculated from both then includes the energy of that move. The edges are from a 2×2×2 mesh through Γ. Electrons that spread over more than a quarter of the atoms are the band's, and give no value. Atoms' charges and spins, lengths and harmonic wavenumbers are r²SCAN's, the last with all but the defect's own atoms held. A free energy adds the ideal gases, those atoms' modes and an O₂'s spin states, less the chosen O's three modes for each O of the film that those atoms include or replace, and no other change in the film's vibrations or edges. To see whether the glass itself had relaxed, each of r²SCAN's forms was undone and relaxed, which can miss a gain. A form one hop away wasn't, and may include one. It's the end of a hop that was recorded, and others may end lower. In, Ga and Zn count as bonded to O, F or N within 2.65, 2.35 and 2.5 Å, and to Cl within 0.35 more. Two anions are bonded within 2.1 Å, or 2.3 with Cl. A metal's count of O leaves out an added O₂. Its bond to O is broken or made if it passes that length by 0.15 Å on both sides. Coordinates are in Å from the middle of the defect's anions, or from the O that has most of a lone hole, as are a form's distances to the chosen site and to other forms. The film's change leaves out any atom that is added or taken out, with its bonds.", "film's_making": "The film is modelled by 8 cubic, periodic and stoichiometric cells of 180 atoms, with no surface and no hydrogen of their own. A learned potential cooled each from a melt, at 10 K/ps from 1,900 to 700 K, at no pressure. r²SCAN relaxed the cells to zero pressure, though a cube keeps a shear stress of about 1 GPa, and aged them: it put a vacancy (neutral, and +2) or a proton at each O, or a hydride beside each metal atom, relaxed, undid that and relaxed again, and kept any form that was over 0.04 eV lower with no O–O or metal–metal bond. A wider search can still find lower ones. A sputtered or ALD film isn't made so, and its structure may differ.", "known_errors": "At 30 sites of ten such defects in three compositions, r²SCAN's search was repeated with up to twice the starts and other random shakes. Of their 55 forms, 51 kept their energy within 0.05 eV. The other four differed by 0.3 to 0.5 eV (20 to 35% of r²SCAN's mean gap), two each way, so a search can miss a lower form. In cells four times as large, relaxed again in r²SCAN at the lower cutoff and with no new search, 55 formation energies moved by 0.13 eV, and 39 levels by 0.12 (root mean squares; both about 9% of that gap). Those of charged added O, of two holes and of two trapped electrons moved by up to 0.5. At the same structures, 16 r²SCAN levels differed in VASP by 0.04 eV, and 47 formation energies by 0.08 (root mean squares; 3 and 6% of that gap). From each method's conduction edge, 27 two-electron levels of added O, and of N, F or Cl in an O's place, lay on average 0.60 eV higher in r²SCAN than in the RPA with G₀W₀'s edge, and 0.42 higher in HSE06 (20 and 14% of G₀W₀'s gap). DD-PBE0's and HISS's differed from the RPA's by 2 and 4% of it (root mean squares).", "lab_check": "No energy or level of this defect in an amorphous film was compared with a measurement, so those and their trends with composition are unchecked. We found no sound measured energy of a peroxide of In, Ga or Zn. In crystals, the enthalpies of making Li₂O₂, SrO₂ and BaO₂ from their metals' oxides and O₂ were compared with measured ones, at 298 K and with r²SCAN's harmonic modes. HSE06's were too high by 0.29 eV for each added O (a root mean square; 49% of their size), which misses our bar of 0.2 eV, DD-PBE0's by 49%, HISS's by 41% and r²SCAN's by 27%. HSE06's changes between metals were off by 17% of the measured changes, within our bar of 50%. HSE06's gap of amorphous InGaZnO₄ is 21% under measured ones, and DD-PBE0's and HISS's are 8 to 9% over.", "cell": {"atoms": "In48 Ga24 O108", "side_Å": 13.21, "film's_density_g/cm³": 6.44}, "site": "cell 7, site 140, an O that was chosen beside its cell's widest void", "cell's_gap_eV": {"r²SCAN": 1.38, "HSE06": 2.38, "DD-PBE0": 3.15, "HISS": 3.3, "HSE06, relaxed": 2.45}, "calculated_static_permittivity_in_the_correction": 14.8, "charges": [{"charge": "0", "starting_structures": "28, of which 5 shared their charge with a band, or had another spin on the molecule", "it_is": "a triplet O₂ molecule", "bonds": ["O–O at 1.212 Å"], "its_anions": [{"atom": "O", "its_metals_(and_how_many_O_each_has)": "none", "Bader_charge_e": -0.08, "spin": 0.9}, {"atom": "O", "its_metals_(and_how_many_O_each_has)": "none", "Bader_charge_e": -0.06, "spin": 0.92}], "from_the_chosen_site_Å": 2.39, "film's_change": {"furthest_move": "O by 0.25 Å"}, "atoms_within_3.5_Å_xyz": "O 0.22 -0.50 -0.26; O -0.22 0.50 0.26; O 1.77 -1.15 1.53; O 1.95 1.82 0.19; O -2.39 -0.57 -1.13; Ga -1.28 -0.24 -2.54; O -0.61 1.53 -2.50; O -1.71 -1.88 1.60; O 0.11 -1.39 -2.68; In 0.94 2.48 -1.49; O -2.52 1.25 1.21; O 0.01 0.47 3.07; In 0.30 -2.62 1.79; In -2.04 -0.14 2.71; Ga -3.36 0.79 -0.37", "its_own_atoms'_wavenumbers_cm⁻¹": [1534, 250, 224, 148, 128, 99], "formation_energy_eV": {"r²SCAN": 0.81, "HSE06": 1.24, "DD-PBE0": 1.22, "HISS": 1.15, "HSE06, relaxed": 1.24}, "to_add_for_a_free_energy_eV": {"against": "0.2 bar of O₂", "100 °C": 0.64, "250 °C": 0.88}}, {"charge": "−1", "starting_structures": "14, of which 3 shared their charge with a band, or had another spin on the molecule", "it_is": "a superoxide ion", "bonds": ["O–O at 1.318 Å"], "its_anions": [{"atom": "O", "its_metals_(and_how_many_O_each_has)": "Ga at 2.16 Å (4 O)", "Bader_charge_e": -0.36, "spin": 0.51}, {"atom": "O", "its_metals_(and_how_many_O_each_has)": "In at 2.31 Å (5 O)", "Bader_charge_e": -0.43, "spin": 0.43}], "from_the_chosen_site_Å": 2.53, "film's_change": {"furthest_move": "O by 0.57 Å", "move_over_0.5_Å": "1 O"}, "its_own_atoms'_wavenumbers_cm⁻¹": [1206, 423, 298, 225, 191, 164], "highest_filled_Kohn–Sham_level,_where_it's_over_the_valence_edge_and_lies_at_the_defect,_from_the_conduction_edge_eV": {"r²SCAN": -0.46, "HSE06": -1.58, "DD-PBE0": -2.38, "HISS": -2.66}, "formation_energy_eV": {"r²SCAN": 0.93, "HSE06": 1.16, "DD-PBE0": 0.8, "HISS": 0.59}, "of_which_the_images'_correction_in_r²SCAN_eV": 0.07, "to_add_for_a_free_energy_eV": {"against": "0.2 bar of O₂", "100 °C": 0.71}}, {"charge": "−2", "starting_structures": "40", "it_is": "a peroxide ion", "bonds": ["O–O at 1.477 Å"], "its_anions": [{"atom": "O", "its_metals_(and_how_many_O_each_has)": "Ga at 2.02 Å (4 O), Ga at 2.17 Å (4 O), In at 2.42 Å (5 O)", "Bader_charge_e": -0.73}, {"atom": "O", "its_metals_(and_how_many_O_each_has)": "In at 2.22 Å (5 O), In at 2.22 Å (5 O)", "Bader_charge_e": -0.69}], "from_the_chosen_site_Å": 2.22, "film's_change": {"furthest_move": "O by 1.51 Å", "move_over_0.5_Å": "9 O, 2 In and 3 Ga", "bonds_broken": "5 In–O and 3 Ga–O", "bonds_made": "5 In–O and 3 Ga–O"}, "its_own_atoms'_wavenumbers_cm⁻¹": [882, 534, 423, 335, 313, 272], "formation_energy_eV": {"r²SCAN": 0.66, "HSE06": 0.89, "DD-PBE0": 0.21, "HISS": 0.03, "HSE06, relaxed": 0.78}, "of_which_the_images'_correction_in_r²SCAN_eV": 0.31, "to_add_for_a_free_energy_eV": {"against": "0.2 bar of O₂"}}], "between_the_charges'_forms_in_r²SCAN_Å": {"0 and −1": 1.0, "0 and −2": 1.7, "−1 and −2": 2.6}, "levels_from_the_conduction_edge_eV": {"(0/−2)": {"r²SCAN": -0.07, "HSE06": -0.18, "DD-PBE0": -0.51, "HISS": -0.56, "HSE06, relaxed": -0.23}, "(0/−1)": {"r²SCAN": 0.13, "HSE06": -0.08, "DD-PBE0": -0.42, "HISS": -0.56}, "(−1/−2)": {"r²SCAN": -0.27, "HSE06": -0.27, "DD-PBE0": -0.6, "HISS": -0.56}}, "correlation_energy_U,_the_second_electron's_level_less_the_first's_eV": {"r²SCAN": -0.39, "HSE06": -0.2, "DD-PBE0": -0.18, "HISS": 0.0}, "stablest_of_these_charges_at_the_conduction_edge,_before_any_hop": {"r²SCAN": "−2", "HSE06": "−2", "DD-PBE0": "−2", "HISS": "−2", "HSE06, relaxed": "−2"}, "those_methods_agree_on_it": true, "notes": ["At charge −1, relaxing in HSE06 led to another structure, with a move of 1.1 Å, so that has no value.", "At charge −2, the film doesn't go back once the defect is undone, but in r²SCAN stays 0.28 eV over where it began."], "note_on_the_runs": "A run of rough relaxations has up to four, with the time of all and the steps of the longest.", "run_times": ["rough r²SCAN relaxations of a search, in our DFT code, 7 runs (182 atoms): 1,049 to 2,682 s each on 8 vCPUs (AMD EPYC, Intel Xeon).", "rough r²SCAN relaxations of a search, in our DFT code, 29 runs (180 to 182 atoms): 85 to 6,234 s each on 4 vCPUs (AMD EPYC, Intel Xeon).", "relaxations with a learned potential, and not DFT, 2 runs (182 atoms): 6 to 7 s each on one shared H100.", "r²SCAN relaxation and single point, in our DFT code (182 atoms): 1,247 s on 16 vCPUs (Intel Xeon).", "single points in HSE06, DD-PBE0, HISS, with the search for lower states, in our DFT code, 3 runs (182 atoms): 41 to 261 s each on one H100.", "HSE06 relaxation and single point, in our DFT code, 3 runs (182 atoms): 28 to 100 s each on one H100.", "r²SCAN force constants by finite differences, in our DFT code, 4 runs (180 to 182 atoms): 296 to 3,698 s each on 8 vCPUs (AMD EPYC, Intel Xeon).", "r²SCAN relaxation and single point, in our DFT code, 3 runs (180 to 182 atoms): 317 to 1,026 s each on 8 vCPUs (Intel Xeon).", "the molecule O₂ in each method, in our DFT code (2 atoms): 82 s on one H200.", "rough r²SCAN relaxations of a search, in our DFT code (180 atoms): 7 s on one H200.", "r²SCAN relaxation and single point, in our DFT code (180 atoms): 15 s on one H200.", "single points in HSE06, DD-PBE0, HISS, with the search for lower states, in our DFT code (180 atoms): 40 s on one H200.", "HSE06 relaxation and single point, in our DFT code (180 atoms): 25 s on one H200.", "single points in r²SCAN, HSE06, DD-PBE0, HISS, with the search for lower states, in our DFT code (180 atoms): 129 s on one H200.", "single points in HSE06, with the search for lower states, in our DFT code (180 atoms): 40 s on one H200."]}